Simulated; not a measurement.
{"formula": "Hf2NbMn3", "space_group": "Amm2", "property": "altermagnetism and spin splitting", "method": {"name": "r²SCAN", "program": "dft", "known_error": "Its classing of a given order agreed with a second analysis for all 137 antiferromagnets in our tests, so it is as sure as the calculated order and structure."}, "notes": ["The values leave out spin–orbit coupling.", "The remaining notes are on the crystal's structure and ground state.", "r²SCAN can give a metal moments that are too large, or that the real one lacks, and can choose the wrong order.", "r²SCAN's large moments on Mn made several metals' volumes over 5% too large in our tests."], "caution": "The crystal's structure or ground state is in some doubt; see the notes after the results.", "structure": {"cell": {"a": 8.496, "b": 5.298, "c": 8.997}, "sites": [["Hf", "4c", 0.1914, 0, 0], ["Hf", "4c", 0.3216, 0, 0.3229], ["Nb", "4d", 0, 0.2436, 0.2537], ["Mn", "2a", 0, 0, 0.4994], ["Mn", "2b", 0.5, 0, 0.8354], ["Mn", "4c", 0.2629, 0, 0.6608], ["Mn", "4e", 0.5, 0.2444, 0.0771]], "relaxed_in": "r²SCAN", "starting_structure": "a calculated one, made by putting other elements into a structure from the Materials Project or the Crystallography Open Database and relaxing it with the learned potential PET-OMat"}, "values": {"is_altermagnet": false, "largest_spin_moment_within_a_sphere_μB": 3.25}, "ground_state": {"method": "r²SCAN", "program": "dft", "energy_above_hull_meV_per_atom": 45, "magnetic_order": "antiferromagnetic", "kind_of_order_is_decided_in_this_method": false}, "notes_on_the_results": {"notes": ["In the calculated order, spins are opposed in all of the Mn2–Mn4 pairs at 2.53 Å and in all of the Mn3–Mn4 pairs at 2.54 Å. An element's sites are numbered as they come in the structure. The real crystal's pattern can be another.", "It isn't an altermagnet, since a translation takes one spin's atoms to the other's, which makes the two spins' bands the same at every k-point. None of the orders that were searched is one.", "The remaining notes are on the crystal's structure and ground state.", "The magnetic order is undecided, since the lowest states are too close to rank with confidence.", "Against the structure on which the magnetic orders were first compared, the lowest one's relaxation strains the crystal by up to 2.4% and shifts atoms by up to 0.14 Å."]}}